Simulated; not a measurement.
{"formula": "LiEu2RuO6", "space_group": "P2_1/c", "property": "Mössbauer parameters", "of": {"nucleus": "99Ru"}, "method": {"name": "r²SCAN", "program": "dft", "known_error": "In our tests its isomer shifts missed 11 measured ones by 0.06 mm/s on average, of a range of 1.9."}, "notes": ["The parameters are for atoms at rest. Velocities are for the γ ray of 89.4 keV. The coupling is eQVzz, for the excited level's tabulated quadrupole moment Q of +231 mb (Stone, IAEA, INDC(NDS)-0833, 2021).", "The hyperfine field rests on the calculated magnetic order, leaves out its orbital and dipolar parts, which can be as large, and isn't given as a value. In our tests on two oxides, with parallel spins, it was 0.9 and 2.9 times the measured one.", "The isomer shift is against Ru metal, from the density at the nucleus by a straight line that is fitted to the measured shifts of 11 sites. Four of those are complex ions, which we calculated in salts of our own choice. We haven't compared this nucleus's calculated couplings with measured ones.", "Spin–orbit coupling is left out, which can move the gradients at and beside Eu. In our tests it moved some heavy elements' by next to nothing, and Bi's in Bi₂Se₃ by over half.", "The gradients are those of the magnetic state, whose order, uneven filling of the orbitals or slight distortion can give a site a gradient or an asymmetry that the structure's symmetry forbids.", "The gradient at Ru depends on how its open d shell is filled, which spin–orbit coupling, left out here, can change. In our tests on four salts of Fe with nearly degenerate d orbitals, the splittings were mostly 1.6 to 3 times too large.", "Where the asymmetry is near 1, the signs and Vzz's axis say little.", "The remaining notes are on the crystal's structure and ground state.", "r²SCAN puts Eu's filled 4f levels too high, which narrows the gap of a compound of divalent Eu or closes it, and its volume can be 5% too small. It also binds trivalent Eu too weakly, by about 0.6 eV for each Eu atom beyond its usual error, in our test against measurement.", "Beside the open 4f shell of trivalent Ce, Eu or Yb, the gap in r²SCAN usually opens at the 4f levels, and was 4 to 8 times too narrow in our tests on five oxides.", "r²SCAN can choose the wrong magnetic order, or give one to a crystal that really has none."], "caution": "The crystal's structure or ground state is in some doubt; see the notes after the results.", "structure": {"cell": {"a": 5.391, "b": 5.669, "c": 9.288, "beta": 125.05}, "sites": [["Li", "2a", 0, 0, 0], ["Eu", "4e", 0.2422, 0.0642, 0.7493], ["Ru", "2d", 0.5, 0, 0.5], ["O", "4e", 0.154, 0.1764, 0.4552], ["O", "4e", 0.2775, 0.7053, 0.4529], ["O", "4e", 0.346, 0.0295, 0.2535]], "relaxed_in": "r²SCAN", "starting_structure": "a calculated one from the Alexandria database"}, "values": {"sites": {"Ru": {"isomer_shift_mm_per_s": 0.11, "quadrupole_coupling_mm_per_s": -0.17, "Vzz_1e21_V_per_m2": -2.2, "asymmetry": 0.86, "Vzz_axis": "at 16° to its shortest bond (to O)", "contact_hyperfine_field_T": null}}}, "ground_state": {"method": "r²SCAN", "program": "dft", "energy_above_hull_meV_per_atom": 0, "magnetic_order": "antiferromagnetic"}, "notes_on_the_results": {"notes": ["At Ru the calculation gives a contact hyperfine field of size 47.0 T.", "By Löwdin's projections, Ru's d orbitals hold 5.99 electrons, and dxy + dx²−y² − (dxz + dyz)/2 − dz² is −0.04, with z along the axis of Vzz. These counts move charge from anions to cations, so they compare only between sites with like neighbours, and to about 0.03 electron. A positive imbalance makes Vzz more positive, but uneven p orbitals, which aren't counted, often outweigh it.", "The remaining notes are on the crystal's structure and ground state.", "Its Eu has a moment of about 6 μB, which marks it as trivalent, or nearly so. The real trivalent ion has no moment in its ground state, since its orbital moment, which is left out here, cancels its spin. r²SCAN also puts its one empty majority-spin 4f level at or just above the Fermi level, which closes any real gap or makes it far too narrow.", "Against the structure on which the magnetic orders were first compared, the lowest one's relaxation shifts atoms by up to 0.08 Å.", "The ground state leaves out spin–orbit coupling, which is strong on Ru, and can change or remove the moments, and with them the order and any gap."]}, "run_times": {"this_property": ["r²SCAN single point with electric field gradients (40 atoms, 210 k-points, spin-polarised): 3.1 min on 16 vCPUs (Intel Xeon).", "r²SCAN single point (40 atoms, 210 k-points, spin-polarised): 3.5 min on 16 vCPUs (Intel Xeon).", "Together these used 1.8 vCPU-hours."]}}